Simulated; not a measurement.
{"material": "amorphous SiO₂/largely crystalline HfO₂ with an oxide layer of 75% Ta and 25% Gd", "family": "dipole layers between amorphous silica and largely crystalline hafnia", "design": {"dopant": "Gd", "codopant": "Ta", "share": 75}, "added_cations_1e14_per_cm2": {"Gd": 1.81, "Ta": 5.44}, "method": "Learned potentials made this structure. NEP89 quenched the two films, and PET-MAD relaxed them, and then, with every mass set to 25 u, melted the middle of the stack at 5000 K, held it at 3200 K for 4.5 ps, cooled it to 1400 K in 9 ps and then to 100 K, and relaxed it. r²SCAN in VASP at 420 eV (PAW, Γ point, dipole correction) then relaxed it for up to 12 steps, towards 0.12 eV/Å. Atoms tagged 0 stayed where the potentials put them, and those tagged 2 moved as one body. A threshold shift is the vacuum step of a blank, which is the same stack with a layer of HfO₂, less this stack's. The learned potential is poor for open 4f shells, so it melted Y in place of Gd, and only the DFT relaxation tells the two apart. There Gd is trivalent, with its 4f electrons held in the core, so their levels are left out of the gap. Our DFT code has no PAW file of Eu, Gd or Yb with 4f in the core, so VASP calculated these cells. The undoped ones are our DFT code's.", "check_against_measurements": "This method missed its check: for six elements, differences between mean shifts were 0.32 V off, where 0.25 was allowed and predicting no change gives 0.44. That supports a large change's direction, and not its size. The other quantities are unchecked. Measured with Gd alone, in other stacks: about −0.35 V from a cap of unknown dose, though +0.11 V without the gate's silicon overlayer (Caraveo-Frescas et al., Applied Physics Letters, 2012).", "limits": "There is no silicon channel, gate metal or fixed charge, and the layer was put at the interface by hand. The potentials have no explicit long-range electrostatics. PET-MAD's energies favour large dipoles more than r²SCAN's do, so it probably exaggerates differences between layers. The slab's free faces can set its gap. The melt's height is fixed by an assumed volume for each oxide, which the added thickness mostly repeats.", "note": "This is one small glass. Its step scatters from glass to glass by 0.6 to 1.2 V, depending on the layer, so only the mean of many is a prediction. A state's shares are of its weight inside VASP's PAW spheres, and another division would give other shares.", "zero_of_the_shifts": "The blank only adds HfO₂ to HfO₂, which should shift nothing, yet its vacuum step lies 0.26 ± 0.05 V from that of the stack with no layer, for an unknown cause. So the zero of these shifts is unsure by about that much, and those from the blank were mostly more negative than the measured ones. This layer's mean shift is negative from the blank and positive from the stack with no layer, so the calculation doesn't show which way it moves a threshold.", "threshold_shift_of_all_cells_V": {"mean": -0.2, "standard_error": 0.069, "cells": 125, "mean_from_the_stack_with_no_layer": 0.067}, "r2SCAN": {"vacuum_step_hafnia_less_silica_eV": -2.284, "slab_gap_eV": 3.826, "highest_filled_state_shares": {"O": 0.93, "Si": 0.0, "Hf": 0.04, "Ta": 0.01, "Gd": 0.02}, "lowest_empty_state_shares": {"O": 0.16, "Si": 0.0, "Hf": 0.78, "Ta": 0.06, "Gd": 0.0}, "threshold_shift_V": 0.507, "largest_force_left_eV_per_angstrom": 0.183, "dopants": {"Gd": {"effective_coordination_number": 5.71, "oxygen_bond_angstrom": 2.303, "share_of_its_oxygens_on_Si": 0.23, "share_of_its_oxygens_on_Hf": 0.69}, "Ta": {"effective_coordination_number": 5.16, "oxygen_bond_angstrom": 1.94, "share_of_its_oxygens_on_Si": 0.23, "share_of_its_oxygens_on_Hf": 0.54}}, "Si_O_Si_bridges": 44, "oxygens_on_one_Si": 8, "O_O_bonds": 0}, "structure_from_the_learned_potentials": {"cell_angstrom": [10.5, 10.5, 30.0], "elements": "O O Si O Si Si Si O O O O Si O O O O O O O Si O Si O Si O Si Si O O Si O Si O O O O O Si O O Si O Si Si O O Si O O O O Si Si O O O Si O Si O O O O O O O O Si O Si Si O O O O O Hf O O Hf Hf Hf O O Hf O O O O O Hf O O Hf Hf Hf Hf O O O O O Hf O Hf O O O Hf O O O O O O O Hf Hf Hf Hf Hf O Hf Hf O O O O O O Hf O O Hf O O O Hf O O Hf O O O O O O O O O Ta Ta Gd O O O Gd Ta O O O O Ta O O Ta O O Ta O", "tags": "10101110010010010110101010010010010000111011101000000100111001110110001011212111111121122221121212111121122121122222111111212111111121111221111111111111111111111111111111", "positions_angstrom": [[3.555, 1.258, 9.975], [4.858, 1.587, 7.627], [5.042, 6.953, 9.492], [4.294, 5.002, 6.706], [0.65, 3.449, 11.505], [2.971, 1.215, 11.49], [5.218, 8.124, 13.626], [9.667, 4.363, 6.11], [8.791, 8.791, 8.253], [1.704, 2.228, 11.541], [9.619, 6.216, 7.773], [8.195, 3.984, 6.731], [4.559, 6.01, 10.703], [8.882, 0.385, 5.159], [7.023, 5.058, 6.374], [10.237, 3.391, 10.17], [2.601, 3.229, 5.894], [1.814, 7.472, 12.25], [7.807, 2.584, 10.592], [2.325, 1.642, 5.995], [1.29, 5.708, 14.199], [7.65, 1.052, 6.004], [3.652, 8.525, 13.588], [9.894, 7.629, 8.51], [2.53, 10.169, 11.826], [5.708, 5.776, 6.962], [1.197, 8.036, 6.234], [9.653, 6.684, 12.707], [0.794, 8.129, 7.831], [0.125, 5.529, 6.679], [5.636, 8.317, 10.141], [8.999, 10.402, 8.259], [2.305, 1.253, 7.598], [5.604, 6.658, 13.067], [0.942, 1.291, 5.252], [7.701, 0.554, 7.556], [5.988, 5.991, 8.55], [3.509, 1.893, 8.505], [7.045, 10.452, 10.78], [7.859, 7.856, 11.27], [4.841, 5.493, 12.215], [0.524, 9.231, 5.381], [6.681, 8.931, 11.215], [2.262, 8.934, 12.839], [1.288, 4.928, 11.565], [8.339, 3.732, 8.327], [1.9, 5.885, 12.716], [3.242, 3.494, 8.514], [4.696, 9.592, 7.071], [5.389, 7.23, 6.301], [7.774, 2.646, 5.952], [4.857, 0.524, 6.369], [4.173, 8.086, 6.978], [8.451, 5.262, 10.658], [3.883, 7.493, 8.472], [3.593, 0.827, 5.386], [8.675, 3.818, 9.918], [0.099, 9.372, 16.592], [9.035, 6.724, 11.242], [1.544, 5.079, 7.339], [6.196, 0.616, 5.471], [10.203, 3.305, 12.838], [4.119, 1.71, 12.515], [10.042, 7.306, 10.082], [0.556, 6.672, 5.613], [9.292, 0.52, 9.708], [3.409, 5.361, 12.931], [10.387, 0.167, 5.739], [2.803, 8.039, 6.118], [2.924, 4.26, 7.109], [8.255, 1.027, 10.842], [10.269, 0.291, 7.349], [4.929, 2.809, 21.435], [8.401, 0.836, 21.912], [6.042, 4.431, 23.018], [1.835, 1.868, 15.049], [1.767, 6.177, 23.994], [5.032, 6.133, 21.475], [1.749, 5.75, 18.241], [1.464, 6.284, 20.037], [5.723, 6.829, 19.439], [3.267, 1.725, 16.542], [3.55, 0.914, 20.165], [8.528, 7.967, 21.993], [9.452, 0.929, 23.772], [10.278, 3.065, 19.989], [1.466, 0.887, 17.321], [6.04, 0.93, 23.025], [8.238, 2.678, 24.119], [3.097, 7.929, 23.956], [6.93, 6.183, 22.399], [7.359, 2.85, 20.354], [7.398, 6.028, 20.393], [1.767, 9.674, 23.998], [4.041, 8.011, 22.158], [6.931, 2.68, 22.4], [1.838, 2.433, 20.042], [8.236, 6.173, 24.115], [2.766, 9.11, 18.255], [10.334, 5.678, 16.246], [0.662, 0.764, 19.853], [5.4, 8.185, 17.847], [9.454, 4.429, 23.76], [7.878, 7.364, 18.191], [5.115, 2.561, 19.34], [3.093, 0.927, 23.946], [0.016, 2.671, 23.056], [3.194, 3.891, 16.307], [6.931, 9.681, 22.403], [8.457, 4.407, 22.053], [2.538, 6.385, 22.072], [8.236, 9.675, 24.125], [0.015, 6.176, 23.059], [0.014, 9.675, 23.068], [6.04, 7.931, 23.026], [0.727, 4.424, 24.832], [3.869, 4.531, 22.055], [4.007, 0.888, 22.192], [4.597, 9.797, 19.258], [8.74, 4.385, 19.936], [1.961, 5.582, 16.277], [4.811, 1.62, 15.178], [9.452, 7.929, 23.768], [8.844, 7.869, 19.931], [3.095, 4.431, 23.944], [4.022, 7.855, 20.063], [8.359, 7.06, 15.42], [2.692, 9.668, 22.203], [5.605, 2.897, 17.394], [7.068, 1.949, 13.708], [3.593, 8.512, 16.484], [5.042, 9.765, 21.514], [0.727, 0.929, 24.841], [9.081, 1.218, 19.804], [1.933, 7.562, 15.906], [1.032, 9.384, 13.849], [10.002, 5.952, 20.148], [1.766, 2.676, 23.992], [0.726, 7.923, 24.84], [6.788, 8.58, 20.307], [0.802, 9.721, 18.472], [0.611, 8.113, 19.756], [6.076, 0.817, 19.27], [2.462, 2.45, 22.069], [5.558, 4.069, 12.31], [9.733, 1.024, 14.922], [5.424, 4.118, 14.914], [8.546, 3.684, 15.086], [8.489, 4.462, 17.955], [7.59, 9.632, 16.344], [4.992, 4.686, 16.694], [1.009, 0.225, 15.457], [10.419, 7.463, 14.602], [3.961, 6.3, 16.551], [2.483, 4.416, 20.544], [9.211, 9.734, 19.31], [6.728, 1.024, 16.967], [7.056, 7.934, 16.542], [2.86, 10.124, 15.571], [4.562, 0.204, 17.401], [3.189, 2.654, 18.553], [6.626, 5.76, 16.521], [5.346, 2.641, 13.675], [5.481, 8.232, 15.241], [8.491, 1.589, 18.048], [8.548, 5.137, 16.247], [6.056, 9.15, 12.713], [9.004, 0.983, 12.271], [8.991, 2.207, 13.758], [5.179, 4.951, 18.795]]}, "structure_after_r2SCAN": {"cell_angstrom": [10.5, 10.5, 30.0], "elements": "O O Si O Si Si Si O O O O Si O O O O O O O Si O Si O Si O Si Si O O Si O Si O O O O O Si O O Si O Si Si O O Si O O O O Si Si O O O Si O Si O O O O O O O O Si O Si Si O O O O O Hf O O Hf Hf Hf O O Hf O O O O O Hf O O Hf Hf Hf Hf O O O O O Hf O Hf O O O Hf O O O O O O O Hf Hf Hf Hf Hf O Hf Hf O O O O O O Hf O O Hf O O O Hf O O Hf O O O O O O O O O Ta Ta Gd O O O Gd Ta O O O O Ta O O Ta O O Ta O", "tags": "10101110010010010110101010010010010000111011101000000100111001110110001011212111111121122221121212111121122121122222111111212111111121111221111111111111111111111111111111", "positions_angstrom": [[3.524, 1.214, 9.953], [4.858, 1.587, 7.627], [5.014, 6.922, 9.493], [4.294, 5.002, 6.706], [0.597, 3.393, 11.5], [2.879, 1.134, 11.433], [5.158, 8.077, 13.544], [9.667, 4.363, 6.11], [8.791, 8.791, 8.253], [1.631, 2.16, 11.497], [9.619, 6.216, 7.773], [8.195, 3.984, 6.731], [4.476, 5.959, 10.667], [8.882, 0.385, 5.159], [7.023, 5.058, 6.374], [10.18, 3.383, 10.174], [2.601, 3.229, 5.894], [1.699, 7.41, 12.272], [7.759, 2.589, 10.591], [2.325, 1.642, 5.995], [1.186, 5.584, 14.174], [7.65, 1.052, 6.004], [3.594, 8.492, 13.484], [9.894, 7.629, 8.51], [2.412, 10.094, 11.742], [5.708, 5.776, 6.962], [1.197, 8.036, 6.234], [9.579, 6.607, 12.672], [0.794, 8.129, 7.831], [0.125, 5.529, 6.679], [5.599, 8.27, 10.176], [8.999, 10.402, 8.259], [2.305, 1.253, 7.598], [5.57, 6.62, 12.975], [0.942, 1.291, 5.252], [7.701, 0.554, 7.556], [5.988, 5.991, 8.55], [3.509, 1.893, 8.505], [6.967, 10.466, 10.75], [7.872, 7.909, 11.228], [4.766, 5.444, 12.176], [0.524, 9.231, 5.381], [6.655, 8.936, 11.198], [2.169, 8.887, 12.789], [1.278, 4.851, 11.56], [8.339, 3.732, 8.327], [1.832, 5.825, 12.714], [3.242, 3.494, 8.514], [4.696, 9.592, 7.071], [5.389, 7.23, 6.301], [7.774, 2.646, 5.952], [4.857, 0.524, 6.369], [4.173, 8.086, 6.978], [8.378, 5.28, 10.612], [3.883, 7.493, 8.472], [3.593, 0.827, 5.386], [8.63, 3.824, 9.913], [-0.021, 9.24, 16.527], [8.992, 6.722, 11.203], [1.544, 5.079, 7.339], [6.196, 0.616, 5.471], [10.158, 3.243, 12.836], [4.016, 1.583, 12.486], [10.042, 7.292, 10.079], [0.556, 6.672, 5.613], [9.26, 0.521, 9.712], [3.362, 5.381, 12.958], [10.387, 0.167, 5.739], [2.803, 8.039, 6.118], [2.924, 4.26, 7.109], [8.193, 1.025, 10.814], [10.269, 0.291, 7.349], [4.732, 2.515, 21.318], [8.213, 0.593, 21.791], [5.864, 4.146, 22.906], [1.698, 1.802, 15.088], [1.59, 5.893, 23.883], [4.868, 5.866, 21.376], [1.646, 5.562, 18.162], [1.342, 6.022, 19.959], [5.615, 6.69, 19.374], [3.173, 1.565, 16.492], [3.132, 0.466, 20.146], [8.383, 7.681, 21.899], [9.275, 0.644, 23.661], [10.137, 2.795, 19.907], [1.392, 0.713, 17.332], [5.863, 0.646, 22.913], [8.061, 2.394, 24.008], [2.919, 7.644, 23.844], [6.752, 5.899, 22.288], [7.161, 2.682, 20.26], [7.272, 5.794, 20.308], [1.59, 9.39, 23.886], [3.882, 7.746, 22.065], [6.753, 2.395, 22.288], [1.761, 2.118, 19.925], [8.059, 5.888, 24.003], [2.63, 8.901, 18.149], [10.235, 5.623, 16.237], [0.497, 0.51, 19.765], [5.298, 8.001, 17.783], [9.276, 4.144, 23.648], [7.813, 7.168, 18.115], [5.2, 2.602, 19.219], [2.915, 0.642, 23.834], [-0.162, 2.386, 22.945], [3.069, 3.76, 16.314], [6.753, 9.396, 22.291], [8.288, 4.126, 21.953], [2.38, 6.1, 21.974], [8.058, 9.39, 24.014], [-0.163, 5.892, 22.947], [-0.163, 9.39, 22.956], [5.862, 7.646, 22.915], [0.55, 4.139, 24.721], [3.691, 4.254, 21.949], [3.806, 0.609, 22.074], [4.353, 9.653, 19.159], [8.652, 4.136, 19.859], [1.86, 5.486, 16.199], [4.701, 1.526, 15.12], [9.275, 7.644, 23.657], [8.759, 7.601, 19.856], [2.917, 4.146, 23.833], [3.898, 7.648, 19.975], [8.232, 6.926, 15.34], [2.52, 9.36, 22.137], [5.54, 2.789, 17.256], [6.979, 1.88, 13.689], [3.514, 8.416, 16.381], [4.87, 9.5, 21.42], [0.549, 0.644, 24.73], [8.971, 0.944, 19.743], [1.847, 7.465, 15.821], [0.943, 9.36, 13.8], [9.887, 5.693, 20.078], [1.589, 2.391, 23.881], [0.548, 7.639, 24.728], [6.685, 8.335, 20.268], [0.679, 9.487, 18.41], [0.486, 7.842, 19.639], [5.769, 0.7, 19.162], [2.285, 2.193, 21.974], [5.444, 3.989, 12.24], [9.61, 0.946, 14.918], [5.259, 4.052, 14.81], [8.451, 3.627, 15.027], [8.366, 4.282, 17.906], [7.52, 9.458, 16.26], [4.859, 4.569, 16.598], [0.888, 0.127, 15.434], [10.311, 7.406, 14.567], [3.839, 6.196, 16.466], [2.33, 4.134, 20.429], [9.097, 9.474, 19.261], [6.574, 0.84, 16.8], [6.936, 7.778, 16.49], [2.749, 10.044, 15.496], [4.454, -0.095, 17.233], [3.24, 2.365, 18.551], [6.508, 5.637, 16.459], [5.239, 2.554, 13.6], [5.383, 8.132, 15.168], [8.293, 1.355, 18.039], [8.452, 5.044, 16.22], [6.039, 9.13, 12.706], [8.93, 0.935, 12.251], [8.913, 2.15, 13.734], [5.082, 4.798, 18.715]]}, "run_times": ["melt and quench of 2 cells with the learned potential PET-MAD, 64 runs (170 atoms): 2,797 to 6,468 s each on 4 vCPUs (AMD EPYC, Intel Xeon).", "r²SCAN relaxation in VASP, 127 runs (170 atoms): 1,144 to 11,300 s each on 16 vCPUs (AMD EPYC, Intel Xeon).", "HSE06 single point in VASP, 4 runs (170 atoms): 1,618 to 2,633 s each on 16 vCPUs (AMD EPYC)."]}